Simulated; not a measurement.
{"material": "amorphous Hf₆₈Zr₁₇Al₁₀Si₅ oxide", "nominal_atomic_percent": {"Al": 3.39, "Hf": 23.05, "O": 66.1, "Si": 1.69, "Zr": 5.76}, "how_its_cells_were_made": "The learned potential PET-MAD-S 1.6 cooled 6 melts of about 100 atoms (starting temperature 4300 to 4500 K) at 94 to 99 K/ps, with its pressure corrected to DFT's, to 45% of their starting temperature, and then to 300 K in a few ps. VASP, in r²SCAN+rVV10 without spin, then relaxed each glass's atoms and volume at 0 K. Springs kept the hot anions from pairing. So fast a quench leaves more disorder than a real glass has, and the composition may really crystallise or unmix.", "cell": "Number 5 of 6. One cell's values scatter about the glass's.", "atoms_in_the_cell": {"Al": 4, "Hf": 23, "O": 66, "Si": 1, "Zr": 6}, "structure": {"method": "A learned potential's quench, last relaxed in r²SCAN+rVV10 by our DFT code.", "cubic_cell_side_angstrom": 10.784, "positions_angstrom": {"Al": [[10.58, 1.32, 0.35], [9.34, 7.34, 3.09], [8.84, 8.46, 8.1], [7.17, 3.34, 4.28]], "Hf": [[10.26, 9.08, 0.06], [4.95, 9.55, 10.63], [2.96, 7.51, 4.87], [2.53, 5.72, 7.72], [5.14, 3.32, 8.56], [2.45, 3.98, 0.09], [7.85, 0.76, 9.96], [9.92, 4.08, 2.3], [0.32, 3.22, 8.52], [10.4, 0.28, 7.67], [6.0, 7.67, 7.03], [9.5, 1.86, 5.22], [6.06, 8.08, 3.03], [2.92, 8.93, 7.81], [2.41, 0.74, 9.79], [4.61, 6.51, 10.58], [5.75, 0.18, 7.64], [0.28, 9.47, 4.95], [7.95, 9.71, 5.36], [6.96, 5.36, 1.6], [2.13, 7.48, 1.81], [8.23, 0.47, 2.45], [0.59, 5.01, 5.0]], "O": [[0.89, 10.66, 0.25], [6.52, 8.19, 5.15], [9.59, 4.62, 8.85], [4.22, 8.78, 3.75], [9.68, 7.6, 9.51], [2.1, 7.36, 8.69], [9.59, 0.03, 3.99], [2.36, 6.18, 3.36], [2.65, 3.82, 4.56], [6.41, 5.88, 10.57], [0.61, 4.58, 0.98], [4.43, 6.02, 4.62], [9.79, 2.16, 1.68], [4.14, 4.35, 6.82], [0.74, 7.44, 0.47], [2.04, 9.0, 5.99], [7.26, 9.31, 7.33], [6.27, 0.33, 5.66], [0.45, 0.54, 5.8], [7.11, 9.89, 3.41], [5.2, 6.42, 2.1], [6.75, 4.28, 8.4], [1.45, 8.56, 3.47], [3.91, 2.56, 10.13], [3.08, 0.87, 5.13], [6.88, 1.25, 0.93], [8.93, 5.29, 0.85], [8.63, 0.53, 6.54], [1.93, 1.88, 8.08], [6.51, 10.17, 9.52], [9.17, 9.98, 9.1], [7.89, 7.0, 7.69], [9.4, 8.33, 4.53], [1.68, 6.41, 5.96], [7.97, 4.19, 2.97], [6.14, 8.88, 1.22], [3.81, 0.29, 0.56], [3.54, 8.22, 0.61], [4.57, 1.9, 7.18], [10.39, 5.9, 3.34], [7.83, 1.8, 3.85], [6.54, 1.77, 8.82], [3.9, 5.02, 9.34], [9.89, 5.4, 6.14], [1.42, 4.06, 6.89], [8.05, 3.43, 5.78], [9.17, 0.02, 0.67], [4.99, 1.09, 3.07], [1.18, 2.37, 10.47], [5.52, 3.86, 1.78], [3.95, 10.49, 8.86], [7.65, 6.85, 2.86], [6.37, 5.71, 6.25], [3.07, 5.67, 1.03], [3.93, 7.12, 6.83], [1.33, 4.9, 9.33], [9.98, 9.15, 6.8], [1.37, 10.17, 8.52], [3.08, 3.09, 1.84], [10.17, 2.38, 7.06], [9.82, 1.62, 9.46], [10.58, 3.29, 4.14], [9.53, 8.46, 1.75], [4.94, 7.96, 9.14], [5.48, 3.8, 4.55], [4.65, 9.48, 6.68]], "Si": [[5.11, 4.97, 5.63]], "Zr": [[10.37, 5.83, 10.32], [3.79, 4.66, 2.99], [4.85, 1.94, 1.35], [4.65, 10.66, 4.58], [2.82, 2.5, 6.18], [8.24, 4.98, 7.22]]}}, "density": {"method": "The volume that VASP's r²SCAN+rVV10 gave after the learned potential's quench.", "known_error": "It was 4% from the measured density (root mean square) in 45 oxide glasses and dense films.", "g_per_cm3": 7.74}, "thermal_conductivity": {"method": "Calculated by the harmonic theory of Allen and Feldman, in r²SCAN+rVV10 without spin, by our plane-wave PAW DFT code. That relaxed the cell's atoms again at its volume, to 0.003 eV/Å, and found its force constants by perturbation theory, at 500 eV and Γ. They were interpolated to 4×4×4 wavevectors, with the long-ranged forces of the Born charges. A mode's diffusivity sums its couplings to the others by the heat flux, and we gave that sum's delta function a Gaussian's standard deviation of 1.2 meV, which is four spacings of the lower half of the modes. The modes have Bose–Einstein statistics, and the structure is frozen at every temperature. Anharmonicity, the long free paths of sound waves, any electrons' heat and a film's interfaces are left out.", "known_error": "It usually reads low, and it failed its check on films. For about 55 bulk oxide glasses at room temperature, it gave a median 0.8 of the measured value, and 0.65 to 1.1 for eight in ten. About a quarter of those were measured as diffusivities, which we multiplied by our own heat capacities. For 19 oxide and nitride films the median was 0.8 too, but that range was 0.5 to 1.6, and it predicted the changes between one laboratory's films no better than assuming none. In–Zn and In–Ga–Zn oxides read 0.45 to 0.75, and no oxide of Hf or Zr could be checked. Other temperatures are nearly unchecked, and the cold values can be much lower still, as Si₃N₄'s was at 100 K.", "cautions": ["Some of these results are doubtful; see the notes after them."], "at_300_k_w_per_m_k": 0.815, "along_x_y_and_z_at_300_k_w_per_m_k": [0.769, 0.85, 0.826], "by_temperature_w_per_m_k": {"100 K": 0.387, "150 K": 0.543, "200 K": 0.663, "250 K": 0.751, "300 K": 0.815, "400 K": 0.896, "500 K": 0.941, "600 K": 0.968}, "notes_on_the_results": {"cautions": ["In this cell, the Bragg reflections are near or over our limit for a glass, so there may be some crystalline order."]}}, "dielectric_response": {"method": "Perturbation theory in r²SCAN+rVV10 by our DFT code, on a shifted 2×2×2 mesh, with the ions' part from the harmonic modes at Γ. One soft mode can dominate that part in a cell.", "known_error": "These weren't themselves checked against measurements. In 356 oxide cells both constants were a median 2% above those of a method in VASP, whose static constant erred by about 25% against measured oxides. That one was 1.6 to 1.8 times too high for five of nine films with much La or Zr, and only 0.4 to 0.6 of the four highest measured constants, those of Nb₂O₅, SrTa₂O₆, LaLuO₃ and a bismuth borate.", "electronic_dielectric_constant": 4.12, "static_dielectric_constant": 17.2, "mean_born_charges_e": {"Al": 3.04, "Hf": 4.89, "O": -2.42, "Si": 3.31, "Zr": 5.24}}, "run_times": ["r²SCAN+rVV10 relaxation, perturbation theory with a field and Allen–Feldman sums in our DFT code (100 atoms): 821 s on 16 vCPUs (AMD EPYC)."]}